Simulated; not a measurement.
{"formula": "Y2NiPtO6", "space_group": "P2_1/c", "property": "relaxed structure and formation energy", "method": {"name": "r²SCAN+U (U = 2.4 eV on Ni)", "program": "dft", "known_error": "On oxides and halides with a U in our tests, it missed measured formation enthalpies by 0.03 eV per atom and volumes by 1% on average. Its competing phases and elements may have used one too. Put on one zero, their energies agreed within 0.13 meV per atom in nine of ten, but about one magnetic run in fifty ended in another state."}, "notes": ["A learned potential took the relaxation's first steps, and DFT finished it. No distortion of lower symmetry was looked for, except any that an order of spins or orbitals brings, so the crystal may be unstable against one.", "The values with spin–orbit coupling rest on a further run, with no atom moved and the spins started along c. All the others leave it out.", "The hull is built from a list of measured and predicted phases of these elements, in the same method. Most of those were relaxed by a learned potential and then loosely by DFT, which in a few left the potential's cell as it was.", "The energies of the metals with a U, and of O₂, F₂ and Cl₂, each have a shift that is fitted to measured formation enthalpies.", "A label such as O1 counts that element's sites, in the structure's order.", "The formation energy is relative to hcp Y (ferromagnetic in r²SCAN, unlike the real metal; the moments lower that metal by about 40 meV per Y atom), Ni's fitted energy, fcc Pt and O₂'s fitted energy.", "Our list of phases has no other structure of this formula, so none was compared.", "In our tests on oxides of divalent Mn or Ni, the gap in r²SCAN with a U was mostly too narrow, by up to 1.8 eV.", "r²SCAN+U can choose the wrong magnetic order, or give one to a crystal that really has none."], "values": {"formation_energy_eV_per_atom": -2.501, "energy_above_hull_meV_per_atom": 23, "band_gap_eV": 2.2, "gap_is_direct": false, "least_direct_gap_eV": 2.38, "density_g_per_cm3": 7.66, "volume_Å3_per_atom": 11.44, "magnetic_order": "ferromagnetic", "kind_of_order_is_decided_in_this_method": true, "net_moment_μB_per_formula_unit": 2.0, "formation_energy_with_spin_orbit_eV_per_atom": -2.51, "band_gap_with_spin_orbit_eV": 2.18, "dimensions_of_bonding": 3, "is_polar": false, "nearest_neighbours_Å": {"Pt–O": 2.02, "Ni–O": 2.04, "Y–O": 2.23}, "neighbours": {"Y": "8 O at 2.23 to 2.69 Å [1 more O at 3.24 Å]", "Ni": "6 O (2 at 2.04 and 4 at 2.07 Å) [NiO₆ octahedron, angles 87 to 93°]", "Pt": "6 O (2 at 2.02 and 4 at 2.03 Å) [PtO₆ octahedron, angles 87 to 93°]", "O1": "1 Pt at 2.02 Å, 1 Ni at 2.04 Å and 2 Y at 2.23 and 2.28 Å", "O2": "1 Pt at 2.03 Å, 1 Ni at 2.07 Å and 3 Y (1 at 2.27, 1 at 2.49 and 1 at 2.68 Å)", "O3": "1 Pt at 2.03 Å, 1 Ni at 2.07 Å and 3 Y (1 at 2.28, 1 at 2.48 and 1 at 2.69 Å)"}, "shortest_distances_of_other_pairs_Å": {"Y–Ni": 3.07, "Y–Pt": 3.07, "Y–Y": 3.72, "Ni–Pt": 3.8}, "lowest_mixture_of_other_formulas": [{"formula": "Y2Pt2O7", "space_group": "Fd-3m", "share_of_atoms": 0.55, "formation_energy_eV_per_atom": -2.341, "structure_is_from": "the Materials Project"}, {"formula": "Y2O3", "space_group": "Ia-3", "share_of_atoms": 0.25, "formation_energy_eV_per_atom": -3.96, "structure_is_from": "the Materials Project"}, {"formula": "NiO", "space_group": "Fm-3m", "share_of_atoms": 0.2, "formation_energy_eV_per_atom": -1.234, "structure_is_from": "the Materials Project"}], "energy_above_that_mixture_meV_per_atom": 23}, "structure": {"cell": {"a": 5.278, "b": 5.7, "c": 9.252, "beta": 124.73}, "sites": [["Y", "4e", 0.2736, 0.078, 0.7495], ["Ni", "2a", 0, 0, 0], ["Pt", "2d", 0.5, 0, 0.5], ["O", "4e", 0.1276, 0.047, 0.2513], ["O", "4e", 0.2456, 0.6907, 0.0594], ["O", "4e", 0.3799, 0.1956, 0.0607]], "relaxed_in": "r²SCAN+U (U = 2.4 eV on Ni)", "before_relaxation": {"source": "a calculated one from the Alexandria database", "space_group": "P2_1/c", "cell": {"a": 5.343, "b": 5.742, "c": 9.363, "beta": 124.71}, "sites": [["Y", "4e", 0.2735, 0.0769, 0.7491], ["Ni", "2a", 0, 0, 0], ["Pt", "2d", 0.5, 0, 0.5], ["O", "4e", 0.1261, 0.0485, 0.2514], ["O", "4e", 0.2474, 0.6917, 0.0605], ["O", "4e", 0.3795, 0.1957, 0.0623]]}}, "notes_on_the_results": {"notes": ["Through its 8 O, Y shares faces with 1 Ni and 1 Pt, edges with 4 Y, 2 Ni and 2 Pt, and corners with 6 Y, 1 Ni and 1 Pt. Through its 6 O, Ni shares faces with 2 Y, edges with 4 Y, and corners with 2 Y and 6 Pt. Through its 6 O, Pt shares faces with 2 Y, edges with 4 Y, and corners with 2 Y and 6 Ni.", "The relaxed crystal is itself among the listed phases, one built by analogy with a form of Gd₂NiPtO₆.", "Occupations of the d shells' natural orbitals, out of 1 for each spin, with U = 2.4 eV on Ni: Ni, majority 1.00 × 2, 0.99, 0.98 × 2 and minority 0.99 × 3, 0.16, 0.15.", "The band gap runs from the top of the valence bands at Γ in the majority spin to the bottom of the conduction bands at Γ in the other. The least direct gap within one spin lies at the zone-boundary point k = (0.5, 0.5, −0.5). Here k is in the reciprocal axes of the conventional cell."]}, "run_times": {"relaxation_and_ground_state": ["The learned potential PET-OMat, first guess at the structure, which DFT may not use (20 atoms): 8 s on 4 vCPUs (Intel Xeon).", "r²SCAN+U single point, 5 runs (20 atoms, 48 k-points): from 16 s (light settings) to 31 s (spin-polarised) on 4 vCPUs (AMD EPYC), summing to 2.0 min.", "r²SCAN+U single point, 11 runs (spin-polarised): from 14 s (20 atoms, 48 k-points, light settings) to 1.9 min (40 atoms, 96 k-points) on 16 vCPUs, summing to 5.6 min.", "r²SCAN+U relaxation (20 atoms, 48 k-points, spin-polarised, 5 steps): 17 s on 16 vCPUs (AMD EPYC).", "r²SCAN+U single point with band energies, 2 runs (20 atoms, 192 k-points, spin-polarised): 20 s (bands at 11 k-points) and 33 s (bands at 98 k-points) on 16 vCPUs (AMD EPYC).", "r²SCAN+U single point with band energies (20 atoms, 24 k-points, bands at 14 k-points, spin-polarised): 25 s on 4 vCPUs (AMD EPYC).", "r²SCAN+U+SOC single point with band energies (20 atoms, 24 k-points, bands at 14 k-points): 90 s on 16 vCPUs (AMD EPYC).", "Together these used 2.4 vCPU-hours."]}}